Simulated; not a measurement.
{"formula": "CaMnSi2O6", "space_group": "C2/c", "property": "lattice thermal conductivity", "of": {"temperature_K": 300}, "method": {"name": "the phonons' Boltzmann equation with three-phonon, four-phonon and isotope scattering but none by spins, and wave-like tunnelling between branches, on forces from r²SCAN+U", "program": "The DFT code, phono3py 4.13 and FourPhonon 1.3, with our own scripts for the force constants", "known_error": "In our test of r²SCAN near 300 K on 44 crystals that are bonded in three dimensions, it lay typically 13% above single crystals' measured values and 50% above polycrystals', and one in ten was off by a factor of 2. None of those was a metal or a magnet, or held hydrogen."}, "notes": ["The conductivity is a mean over directions, for the perfect lattice as it is at 0 K, whether or not that survives to this temperature.", "The force constants were fitted to the forces in 70 randomly displaced supercells, with Born charges found by perturbation theory with PBEsol+U, on the crystal as relaxed in that, with a U of 3.9 eV on Mn.", "The forces are those of the antiferromagnetic state that was calculated, at 0 K. Heat that the spins carry is left out, and so is their scattering of phonons. That scattering would lower the lattice's part, above all where the spins are disordered. In our test at 300 K, MnF₂, MnO and MnTe, and NiO and Fe₂O₃ with a U, came out at 0.7 to 1.4 times their measured conductivities, but Cr₂O₃ at 3.4 times.", "The strongest bonds set the cubic forces' share, which says little of a loosely held atom.", "The carriers' medians are weighted by the heat that each mode carries, and that of the free path needn't be the product of the other two. These medians follow whichever modes still carry the heat, so more scattering can raise them.", "Branches are counted from the lowest at each wavevector.", "The phonons' mesh has 350 wavevectors, and a listed mode's share of the heat is that of all its equivalent wavevectors together. The modes nearest Γ also stand for the longer waves that the mesh misses, so their shares, and those of the lowest frequencies, depend on the mesh.", "Tunnelling between branches is in the conductivity, and is left out of the shares of the heat and of the medians.", "The grains' walls are taken to scatter every phonon. The values by axis within one grain have the bulk crystal's tunnelling.", "An element's sites are numbered in the order in which the structure lists them.", "The heat capacity and the diffusivity too are the vibrations' alone.", "Wavevectors q are in the reciprocal axes of the conventional cell.", "The remaining notes are on the crystal's structure and ground state.", "In our tests on oxides of divalent Mn or Ni, the gap in r²SCAN with a U was mostly too narrow, by up to 1.8 eV.", "r²SCAN+U can choose the wrong magnetic order, or give one to a crystal that really has none."], "structure": {"cell": {"a": 9.956, "b": 9.116, "c": 5.279, "beta": 104.95}, "sites": [["Ca", "4e", 0, 0.198, 0.25], ["Mn", "4e", 0, 0.5938, 0.25], ["Si", "8f", 0.2123, 0.0923, 0.7621], ["O", "8f", 0.121, 0.4061, 0.1551], ["O", "8f", 0.1363, 0.2437, 0.67], ["O", "8f", 0.1518, 0.0195, 0.0022]], "relaxed_in": "r²SCAN+U (U = 1.7 eV on Mn)", "starting_structure": "a measured one from the Crystallography Open Database"}, "values": {"conductivity_W_per_m_K": 5.4, "conductivity_by_axis_W_per_m_K": {"a": 4.5, "b": 4.0, "c": 7.7}, "isotopically_pure_conductivity_W_per_m_K": 5.4, "conductivity_in_100_nm_grains_W_per_m_K": 4.2, "conductivity_by_axis_within_one_100_nm_grain_W_per_m_K": {"a": 3.3, "b": 2.9, "c": 6.5}, "frequency_below_which_heat_is_carried_in_100_nm_grains_cm-1": {"50%": 117, "90%": 392}, "percent_of_heat_by_the_lowest_three_branches_in_100_nm_grains": 48, "lattice_thermal_diffusivity_mm2_per_s": 2.2, "isochoric_heat_capacity_MJ_per_m3_K": 2.45, "heat_carriers": {"median_free_path_nm": 14, "median_speed_km_per_s": 3.6, "median_lifetime_ps": 4.1, "percent_of_heat_capacity_that_carries_half_the_heat": 1.3}, "frequency_below_which_heat_is_carried_cm-1": {"50%": 88, "90%": 316}, "percent_of_heat_by_frequency_cm-1": {"0 to 50": 21, "50 to 100": 35, "100 to 150": 12, "150 to 200": 10, "200 to 250": 8, "250 to 300": 4, "300 to 350": 2, "350 to 400": 1, "400 to 450": 2, "450 to 500": 2, "over 500": 4}, "percent_of_heat_by_branch": {"1": 20, "2": 20, "3": 19, "4": 3, "5": 2, "6": 1, "7 to 60": 35}, "modes_that_carry_the_most_heat": [{"branch": 3, "at": "q = (1/5, 0, 0)", "equivalent_wavevectors": 2, "frequency_cm-1": 53, "speed_km_per_s": 7.5, "lifetime_ps": 27, "percent_of_heat": 5.0}, {"branch": 2, "at": "q = (0, 1/5, 0)", "equivalent_wavevectors": 2, "frequency_cm-1": 32, "speed_km_per_s": 4.2, "lifetime_ps": 48, "percent_of_heat": 3.1}, {"branch": 1, "at": "q = (1/5, 1/5, 0)", "equivalent_wavevectors": 4, "frequency_cm-1": 36, "speed_km_per_s": 3.5, "lifetime_ps": 39, "percent_of_heat": 2.9}, {"branch": 3, "at": "q = (0, 0, 1/7)", "equivalent_wavevectors": 2, "frequency_cm-1": 76, "speed_km_per_s": 7.7, "lifetime_ps": 9.3, "percent_of_heat": 2.5}, {"branch": 3, "at": "q = (0, 1/5, 0)", "equivalent_wavevectors": 2, "frequency_cm-1": 48, "speed_km_per_s": 6.4, "lifetime_ps": 16, "percent_of_heat": 2.4}, {"branch": 2, "at": "q = (0, 0, 1/7)", "equivalent_wavevectors": 2, "frequency_cm-1": 40, "speed_km_per_s": 4.1, "lifetime_ps": 25, "percent_of_heat": 1.9}, {"branch": 1, "at": "q = (1/5, 0, 0)", "equivalent_wavevectors": 2, "frequency_cm-1": 27, "speed_km_per_s": 4.9, "lifetime_ps": 22, "percent_of_heat": 1.8}, {"branch": 3, "at": "q = (1/5, 1/5, 0)", "equivalent_wavevectors": 4, "frequency_cm-1": 72, "speed_km_per_s": 6.6, "lifetime_ps": 6.3, "percent_of_heat": 1.7}], "heat_capacity_weighted_anharmonic_linewidth_percent_of_frequency": 1.8, "cubic_forces_at_classical_thermal_displacements_percent_of_harmonic": 14, "four_phonon_percent_of_heat_carrying_phonons_scattering": 10, "tunnelling_percent_of_conductivity": 10}, "ground_state": {"method": "r²SCAN+U", "program": "dft", "energy_above_hull_meV_per_atom": 0, "magnetic_order": "antiferromagnetic"}, "notes_on_the_results": {"notes": ["The conductivity would be 11% higher without four-phonon scattering, and unchanged in the relaxation-time approximation.", "Our own correction for the longest sound waves, which phono3py's mesh samples poorly, gives 12% of the conductivity.", "Tunnelling isn't calculated again for the mean values without four-phonon scattering, with one isotope of each element and in grains, but is held at 0.57 W/(m K).", "By the fitted force constants, the lowest optical mode at Γ is 98 cm⁻¹, with 62% of its kinetic energy on Ca, 14% on O, 14% on Si and 11% on Mn; and the lowest mode of the waves that double the cell, at q = (1/2, 1/2, 0), is 74 cm⁻¹, with 29% of its kinetic energy on Ca, 28% on O (12% on O1 and 10% on O3), 25% on Mn and 19% on Si.", "A separate calculation of its harmonic spectrum, by frozen waves, found no imaginary mode at its own wavevectors."]}, "run_times": {"this_property": ["Drawing of randomly displaced supercells: 2 s on 4 vCPUs (Intel Xeon).", "r²SCAN+U single point, 74 runs (spin-polarised): from 13 s (60 atoms, 6 k-points) to 50 s (100 atoms, 6 k-points) on 16 vCPUs, summing to 31 min.", "PBEsol+U single point (20 atoms, 40 k-points, spin-polarised): 21 s on 4 vCPUs (AMD EPYC).", "PBEsol+U single point (20 atoms, 180 k-points, spin-polarised): 21 s on 16 vCPUs (AMD EPYC).", "PBEsol+U relaxation (20 atoms, 40 k-points, spin-polarised, 6 steps): 16 s on 16 vCPUs (AMD EPYC).", "PBEsol+U single point with band energies, 2 runs (20 atoms, 180 k-points, spin-polarised): 21 s (bands at 15 k-points) and 40 s (bands at 96 k-points) on 16 vCPUs (AMD EPYC).", "PBEsol+U DFPT permittivity and Born charges with their ground state (20 atoms, 40 k-points, 256-point k-mesh for the field's response in a reduced basis, spin-polarised): 3.3 min on 16 vCPUs (AMD EPYC).", "phono3py and FourPhonon, phonon Boltzmann transport with three-phonon scattering and randomly sampled four-phonon processes, after a fit of force constants to given forces (20 atoms, 350 three-phonon q-points): 4.5 min on 16 vCPUs (AMD EPYC).", "Together these used 11 vCPU-hours."]}}